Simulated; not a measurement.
{"formula": "CoMnTe", "space_group": "F-43m", "property": "optical response and colour of a metal", "method": {"name": "r²SCAN", "program": "dft", "known_error": "In our tests on 21 metals, its reflectance near 633 nm missed the measured one by 4 percentage points in the median, but by 19 to 28 in copper, TiN and AuAl₂, and in an earlier test by 38 in VN."}, "notes": ["The spectrum is that of independent particles, without local fields or spin–orbit coupling. The free electrons' damping isn't calculated, but taken as 0.1 eV. The transitions between bands are smeared by 0.1 eV, and their lifetimes, which would smooth peaks and dips, are left out.", "A reflectance is a flat surface's at normal incidence, and the colour is that of its mirror reflection in daylight. They and ε are means over polarisations. The film is free-standing and has that mean ε, and the sunlight is AM1.5G. The sphere is far smaller than the wavelength, and a value for a range is a mean over photon energy.", "These are the figures of the magnetic order that is given, and can change much with that order. The plasma energy and colour can be far off if the moments are false.", "The lowest plasmon is taken as the first energy at which ε₁ rises through zero with an ε₂ under 2, or under 5 if that zero is sharp. The strongest peak of energy loss can lie far higher. Over 8 eV ε₁ often grazes zero, so the plasmon can be many eV wide, and another zero could have counted. Its energy hasn't been tested against measurement.", "The remaining notes are on the crystal's structure and ground state.", "r²SCAN can give a metal moments that are too large, or that the real one lacks, and can choose the wrong order.", "r²SCAN's large moments on Mn made several metals' volumes over 5% too large in our tests.", "r²SCAN puts the magnetic metals Cr, Fe and Co too low in energy beside many of their compounds, so this crystal's energy above the hull may be too high."], "structure": {"cell": {"a": 5.845}, "sites": [["Co", "4a", 0, 0, 0], ["Mn", "4c", 0.25, 0.25, 0.25], ["Te", "4d", 0.75, 0.75, 0.75]], "relaxed_in": "r²SCAN", "starting_structure": "a calculated one from the Materials Project"}, "values": {"unscreened_plasma_energy_of_free_electrons_eV": 3.87, "lowest_plasmon_eV": 19.34, "interband_onset_eV": null, "reflectance_percent": {"450 nm": 48, "550 nm": 44, "633 nm": 40, "650 nm": 41}, "permittivity_at_633_nm": {"ε1": 11, "ε2": 12}, "interband_ε2": {"0.5 eV": 11, "0.75 eV": 4.2, "1 eV": 3.5, "1.25 eV": 6.2, "1.5 eV": 8.1, "2 eV": 12, "3 eV": 18, "5 eV": 7.9}, "colour_CIELAB": {"L*": 72, "a*": -3, "b*": -4, "C*": 5}, "sunlight_absorbed_by_an_opaque_piece_percent": 56, "daylight_through_a_10_nm_film_percent": 27, "absorption_of_a_small_sphere_in_water_um2_per_um3": {"400 to 700 nm": 10, "700 to 1350 nm": 5.7}, "mean_interband_ε2_from_800_to_2500_nm": 5.6}, "ground_state": {"method": "r²SCAN", "program": "dft", "energy_above_hull_meV_per_atom": 257, "magnetic_order": "ferromagnetic"}, "notes_on_the_results": {"notes": ["The mean ε₁ first rises through zero at 0.96 eV, but with an ε₂ of 5.1 that is too damped to count as a plasmon. The lowest zero that is sharp, or has little loss, is the plasmon at 19.34 eV.", "Up to 8 eV, the mean ε₂ of the transitions between bands has local peaks of 19 at 2.8 eV and 8.9 at 5.6 eV. It is already over 1 at 0.3 eV, the lowest energy that is looked at, so no onset is given. A clear window, in which it stays under 1 just above the plasmon, is looked for only where the plasmon lies under 5 eV.", "Between 0.5 and 5 eV, a small sphere of it in water absorbs with its most prominent peak at 0.91 eV, where its cross-section for each volume is 18 μm² per μm³ and ε is −2.6 + 5.4i. By 5 eV that cross-section has risen further, to 58. The sphere's plasmon needs ε₁ near −3.5 and a small ε₂."]}, "run_times": {"this_property": ["r²SCAN single point with independent-particle optics (3 atoms, 16×16×16 k-mesh, 53 bands, k·p interpolation between the k-points, spin-polarised): 67 s on 4 vCPUs (AMD EPYC)."]}}